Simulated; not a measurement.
{"formula": "Sr3Ir2Ge4", "space_group": "C2/m", "property": "electric field gradients and quadrupole couplings", "method": {"name": "r²SCAN", "program": "dft", "known_error": "These runs use's own PAW data, which differ from the ground state's."}, "notes": ["The gradients are for atoms at rest. Vzz is the tensor's principal value of largest size. A coupling is the size of eQVzz/h, for the isotope's tabulated quadrupole moment Q (Stone, IAEA, INDC(NDS)-0833, 2021). A site's number counts its element's sites in the structure's order.", "Spin–orbit coupling is left out, which can move the gradients at and beside Ir. In our tests it moved some heavy elements' by next to nothing, and Bi's in Bi₂Se₃ by over half."], "caution": "Some of these results are doubtful; see the notes after them.", "values": {"sites": {"Sr1": {"Vzz_1e21_V_per_m2": -1.3, "asymmetry": 0.11, "isotope": "87Sr", "quadrupole_coupling_size_MHz": 9.56, "highest_NQR_line_MHz": 1.59}, "Sr2": {"Vzz_1e21_V_per_m2": 4.54, "asymmetry": 0.56, "isotope": "87Sr", "quadrupole_coupling_size_MHz": 33.5, "highest_NQR_line_MHz": 5.43}, "Ir": {"Vzz_1e21_V_per_m2": 8.01, "asymmetry": 0.78, "Vzz_axis": "towards a neighbouring Ge", "isotope": "191Ir", "quadrupole_coupling_size_MHz": 158, "highest_NQR_line_MHz": 86.7}, "Ge1": {"Vzz_1e21_V_per_m2": 11.1, "asymmetry": 0.25, "isotope": "73Ge", "quadrupole_coupling_size_MHz": 52.8, "highest_NQR_line_MHz": 8.76}, "Ge2": {"Vzz_1e21_V_per_m2": -12.4, "asymmetry": 0.88, "isotope": "73Ge", "quadrupole_coupling_size_MHz": 58.7, "highest_NQR_line_MHz": 9.14}}}, "structure": {"cell": {"a": 11.791, "b": 4.372, "c": 8.461, "beta": 107.23}, "sites": [["Sr", "2a", 0, 0, 0], ["Sr", "4i", 0.3948, 0, 0.3097], ["Ir", "4i", 0.2987, 0, 0.6392], ["Ge", "4i", 0.1186, 0, 0.3982], ["Ge", "4i", 0.2769, 0, 0.9186]], "relaxed_in": "r²SCAN", "starting_structure": "a calculated one from the Alexandria database"}, "ground_state": {"method": "r²SCAN", "program": "dft", "energy_above_hull_meV_per_atom": 58, "magnetic_order": "none"}, "notes_on_the_results": {"notes": ["By Löwdin's projections in the DFT code, Ir's d orbitals hold 8.08 electrons, and dxy + dx²−y² − (dxz + dyz)/2 − dz² is +0.09, with z along the axis of Vzz. These counts move charge from anions to cations, so they compare only between sites with like neighbours, and to about 0.03 electron. A positive imbalance makes Vzz more positive, but uneven p orbitals, which aren't counted, often outweigh it.", "The gradient at Ir is less sure than the known error says.", "At Sr1, Sr2, Ge1 and Ge2, a coarser mesh of k-points may change the gradient by up to a quarter, or by 0.04 × 10²¹ V/m² where it is small.", "Where the asymmetry is near 1, Vzz's sign and axis say little."]}, "run_times": {"this_property": ["r²SCAN single point with electric field gradients (9 atoms, 1,920 k-points): 49 s on 16 vCPUs (Intel Xeon).", "r²SCAN single point with electric field gradients on a coarser k-mesh as a check (9 atoms, 972 k-points): 85 s on 4 vCPUs (Intel Xeon).", "r²SCAN single point (9 atoms, 480 k-points): 19 s on 16 vCPUs (AMD EPYC).", "Together these used 24 vCPU-minutes."]}}